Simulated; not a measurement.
{"film": "amorphous In–Ga oxide (In:Ga = 1:1)", "defect": "one H in an oxygen vacancy", "method": "Plane-wave PAW DFT in VASP 6.6.1, with the potentials In_d, Ga_d_GW, Zn, O and H, at 450 eV, in a periodic amorphous cell of about 72 metal atoms, made self-consistent at the one k-point (¼, ¼, ¼). Each run begins with a rough one in PBEsol, which in a charged cell gives a BRMIX warning, as it starts from neutral atoms. Every run is a single point at a structure that r²SCAN relaxed in our DFT code, in a cell that a learned potential had quenched. A defect's structure is a minimum from a search about one site. It needn't be the lowest there, nor its charge the stable one. The cell has one defect for about 100 O, and a uniform background cancels any charge. Its O are matched to the perfect film's by the least movement, which also names any vacant site, and a distance from the defect is from the nearest of that site and its H. r²SCAN and LAK are meta-GGAs, and HSE06 is a screened hybrid. A quadrupole coupling, as NMR sees it, is C_Q = eQV_zz/h, where V_zz is the largest principal value in size of the electric field gradient at the nucleus, with the atoms at rest and no spin. η is that tensor's asymmetry, from 0 to 1, and near 1 the sign of C_Q means little. Q is 2.85783 for ²H, −25.58 for ¹⁷O, 772 for ¹¹⁵In, 107 for ⁷¹Ga and 122 for ⁶⁷Zn, in mb (Pyykkö, Mol. Phys. 116, 1328, 2018), the last good to 8%. The cores are frozen, so their polarisation is left out. The atoms described are any H, any hydroxyl's O, the nearest metal to any H on metal and, where electrons are trapped, the nearby metal or pair of metals whose spheres gain most s electrons in r²SCAN. Beside an H, those must also match the metals that hold the electrons in our DFT code. If that leaves no O or no metal, the most changed one is added, which is that within 4 Å whose 1s level the defect moves most, up or down. In, Ga and Zn count as bonded to O within 2.65, 2.35 and 2.5 Å, and to H within 2.45, 2.2 and 2.25, and H to O within 1.3.", "film's_making": "The film is modelled by 8 cubic, periodic and stoichiometric cells of 180 atoms, with no surface and no hydrogen of their own. A learned potential cooled each from a melt, at 10 K/ps from 1,900 to 700 K, at no pressure. r²SCAN relaxed the cells to zero pressure, though a cube keeps a shear stress of about 1 GPa, and aged them: it put a vacancy (neutral, and +2) or a proton at each O, or a hydride beside each metal atom, relaxed, undid that and relaxed again, and kept any form that was over 0.04 eV lower with no O–O or metal–metal bond. A wider search can still find lower ones. A sputtered or ALD film isn't made so, and its structure may differ.", "known_errors": "Against PySCF's r²SCAN with all electrons in 11 small molecules, the gradients at In, Ga and Zn were on average 10 to 12% too small with the usual potentials, and 2 to 4% with semicore ones, which free the next s and p shells. With either they were about 4% too small at O, and 3% too large at H. In four cells of amorphous InGaZnO₄, semicore potentials raised In's by 10%, Ga's by 9% and Zn's by 4%. No value here is corrected for that. In five defects' cells with the usual potentials, a cutoff of 600 eV or four k-points moved an element's in r²SCAN by under 1% on average. No larger cell was tried, and no second code has repeated a film.", "lab_check": "Against seven measured couplings of Zn, Ga and O in crystalline oxides and hydroxides, r²SCAN's median miss was 20%, which misses our bar of 15%, LAK's 20% and HSE06's 18%. r²SCAN's were 20 to 26% too small at three Ga, 43% at the one Zn, and up to 17% too large at three O. With semicore potentials, which we tried afterwards, its median miss was 18%. We found none at In or H, or in a film.", "series": "Quadrupole couplings: single H atoms in oxygen vacancies in amorphous In–Ga oxide (In:Ga = 1:1)", "cell": {"name": "cell 7, site 74", "atoms_with_no_defect": "In36 Ga36 O108", "side_Å": 13.26, "film's_density_g/cm³": 6.02}, "charge": "+1", "hydrogen_is": "H on metal", "metals_about_the_vacant_site_in_the_perfect_film": "In3Ga", "atoms_within_4_Å_of_the_defect_or_described_below,_by_their_numbers_in_this_cell,_xyz_in_Å": "the vacant site: 0.17 -0.32 -0.18; H 179: 0.00 0.00 0.00; Ga 64: -0.10 1.48 -0.61; In 21: 1.17 -0.30 1.91; O 122: 1.37 1.37 -1.80; In 25: 1.46 -0.61 -2.47; O 174: 0.40 -2.35 -1.86; O 110: -0.61 0.70 2.51; O 74: 0.30 -2.13 1.79; In 6: -1.36 -2.34 0.69; O 116: -1.73 1.57 -1.50; O 176: 2.45 1.15 0.93; O 163: 0.40 2.96 0.42; O 144: -2.46 -2.13 -0.97; O 96: 2.86 -1.62 1.36; O 136: 3.36 -0.73 -1.61; Ga 39: 3.63 0.77 -0.48; O 171: -3.09 -1.29 1.44; O 120: -0.26 -0.64 -3.85; Ga 44: 1.95 2.83 1.57; In 2: -2.80 0.46 2.59; O 85: -3.17 1.88 1.12; Ga 63: -3.42 1.64 -0.67; Ga 36: 0.84 -4.02 -1.17; Ga 62: -0.53 -2.48 -3.47", "nuclei": [{"nucleus": "²H of atom 179", "is": "an H on metal", "neighbours_(and_how_many_O_each_metal_has)": "Ga at 1.61 Å (3 O), In at 2.26 Å (5 O); nearest O at 2.65 and 2.67 Å", "C_Q_MHz": {"r²SCAN": 0.067, "LAK": 0.07, "HSE06": 0.068}, "η": {"r²SCAN": 0.16, "LAK": 0.16, "HSE06": 0.17}}, {"nucleus": "¹⁷O of atom 74", "is": "the most changed O within 4 Å", "neighbours_(and_how_many_O_each_metal_has)": "Ga at 1.85 Å (4 O), In at 2.00 Å (5 O), In at 2.03 Å (5 O)", "from_the_defect_Å": 2.68, "in_the_perfect_film": "Ga at 1.81 Å (4 O), In at 2.01 Å (6 O), In at 2.03 Å (6 O)", "moved_from_there_Å": 0.08, "in_the_perfect_film_in_r²SCAN": {"C_Q_MHz": 4.89, "η": 0.54}, "C_Q_MHz": {"r²SCAN": 5.43, "LAK": 4.96, "HSE06": 5.7}, "η": {"r²SCAN": 0.35, "LAK": 0.41, "HSE06": 0.32}}, {"nucleus": "⁷¹Ga of atom 64", "is": "the nearest metal to an H on metal", "neighbours": "O at 1.86, 1.87 and 1.90 Å; H at 1.61 Å; nearest metal Ga at 3.18 Å", "from_the_defect_Å": 1.61, "in_the_perfect_film": "O at 1.85, 1.86, 1.88 and 1.90 Å; nearest metal In at 3.00 Å", "moved_from_there_Å": 0.03, "in_the_perfect_film_in_r²SCAN": {"C_Q_MHz": 15.4, "η": 0.32}, "C_Q_MHz": {"r²SCAN": 13.5, "LAK": 13.5, "HSE06": 13.8}, "η": {"r²SCAN": 0.5, "LAK": 0.47, "HSE06": 0.45}}], "other_atoms_within_4_Å": {"columns": "the atom (and its neighbours), its distance from the defect in Å, C_Q in MHz in the perfect film in r²SCAN, the same here in r²SCAN, LAK and HSE06, and η here in r²SCAN", "rows": ["In 21 (5 O and 1 H, was 6 O) 2.26 115 190 188 201 0.50", "O 122 (InGa2) 2.63 4.01 4.50 4.32 4.65 0.31", "In 25 (5 O, was 6 O) 2.64 -151 199 196 208 0.62", "O 174 (InGa2) 2.65 4.69 4.94 4.64 5.12 0.10", "O 110 (In2Ga) 2.68 5.03 5.24 4.81 5.53 0.56", "In 6 (5 O, was 6 O) 2.69 -500 -440 -437 -466 0.63", "O 116 (InGa2) 2.78 6.36 6.29 5.87 6.55 0.39", "O 176 (InGa2) 2.86 -4.47 5.12 4.79 5.29 0.78", "O 163 (Ga3) 3.01 7.17 6.98 6.64 7.16 0.18", "O 144 (In2Ga) 3.29 2.03 1.80 1.61 1.93 0.38", "O 96 (In3) 3.36 4.16 4.36 3.99 4.59 0.43", "O 136 (In3Ga) 3.52 -2.26 2.11 -1.96 2.26 0.89", "Ga 39 (4 O) 3.63 12.6 12.0 12.3 12.6 0.78", "O 171 (In3Ga) 3.64 -1.79 -1.71 1.59 -1.79 0.98", "O 120 (In2Ga2) 3.71 2.97 2.19 2.19 2.15 0.43", "Ga 44 (4 O) 3.79 16.8 17.7 17.9 18.5 0.77", "In 2 (6 O) 3.84 209 220 217 230 0.46", "O 85 (In2Ga) 3.85 5.67 5.74 5.31 5.99 0.43", "Ga 63 (4 O) 3.85 12.0 11.6 11.5 11.8 0.12", "Ga 36 (4 O) 3.89 18.7 19.9 19.9 20.6 0.19", "Ga 62 (4 O) 3.99 -14.4 -15.0 15.0 15.4 1.00"]}, "run_times": ["r²SCAN ground state, with core levels and field gradients, in VASP, 2 runs (180 atoms): 663 to 856 s each on 16 vCPUs (AMD EPYC).", "LAK ground state, with core levels and field gradients, in VASP (180 atoms): 686 s on 16 vCPUs (Intel Xeon).", "HSE06 ground state, with core levels and field gradients, in VASP (180 atoms): 2,241 s on 16 vCPUs (AMD EPYC)."]}